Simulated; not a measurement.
{"formula": "SrS", "space_group": "Fm-3m", "property": "relaxed structure and ground state", "method": {"name": "MS2", "program": "VASP 6.6.1", "in_general": "The crystal is relaxed with density functional theory in VASP, a plane-wave PAW code, using MS2, a meta-GGA functional, with spin. DFT starts from a learned potential's guess (PET-MAD or PET-OMat) where that lies near the starting structure, and from the starting structure too where the guess goes far. A few collinear magnetic orders are tried wherever a moment survives, and the relaxation keeps the starting symmetry unless such an order lowers it. All this is at 0 K, for perfectly ordered crystals, without zero-point energy, spin–orbit coupling, a Hubbard U or long-range dispersion forces. VASP gives the energies, forces and stresses, and our own optimiser moves the atoms and the cell, with the stress corrected for the finite cutoff. In our tests, runs on one structure settled in states up to 0.17 eV per atom apart, and volumes were up to 8% too small."}, "values": {"volume_Å3_per_atom": 27.32, "density_g_per_cm3": 3.64, "formation_energy_eV_per_atom": -2.315, "band_gap_eV": 2.93, "least_direct_gap_eV": 3.4, "magnetic_order": "none"}, "structure": {"cell": {"a": 6.024}, "sites": [["Sr", "4a", 0, 0, 0], ["S", "4b", 0.5, 0.5, 0.5]], "relaxed_in": "MS2", "starting_structure": "a measured one from the Crystallography Open Database", "before_relaxation": {"space_group": "Fm-3m", "cell": {"a": 6.019}, "sites": [["Sr", "4a", 0, 0, 0], ["S", "4b", 0.5, 0.5, 0.5]]}}, "measured": ["Measured at an unlisted temperature: a = 6.019 Å (Rutt et al., Chemical Communications, 2006; COD 7101265). The relaxed volume is 0.2% larger."], "notes_on_the_results": {"notes": ["Relaxed SrS: space group Fm-3m, 2 atoms in the primitive cell, 27.32 Å³ per atom, 3.64 g/cm³", "Neighbours: Sr has 6 S at 3.01 Å [SrS₆ octahedron]. S has 6 Sr at 3.01 Å.", "Formation energy: −2.315 eV per atom, from fcc Sr (space group Fm-3m) and orthorhombic S₈ (space group Fddd).", "Magnetism: no moments survive from a start with parallel spins.", "Band gap (MS2): 2.93 eV, indirect, from Γ to X. The least direct gap is 3.40 eV, at X."]}, "run_times": {"this_calculation": ["VASP, MS2 single point, 2 runs (2 atoms): 16 s (7×7×7 k-mesh) and 18 s (5×5×5 k-mesh, spin-polarised, light settings) on 4 vCPUs.", "The learned potential PET-OMat, finite-difference Hessian to precondition DFT's relaxation (2 atoms): 7 s on 4 vCPUs (AMD EPYC).", "VASP, MS2 relaxation (2 atoms, 5×5×5 k-mesh, 3 steps): 39 s on 4 vCPUs (Intel Xeon).", "VASP, MS2 single point with band energies (2 atoms, 6×6×6 k-mesh, bands at 52 k-points): 37 s on 4 vCPUs (AMD EPYC).", "Together these used 7.8 vCPU-minutes."]}}